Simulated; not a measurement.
{"formula": "Ti7S12", "space_group": "P-1", "property": "Bader charges", "method": {"name": "r²SCAN, with Bader's analysis of the density", "program": "our DFT code", "known_error": "In our tests on over 100 crystals, our DFT code's and VASP's mean charges of an element differed by 0.01 e in the median, and by about 0.3 e at most, in perchlorates, where our DFT code's match a calculation with all the electrons."}, "notes": ["Sites are numbered by element in the order of the structure's list, and are given only where an element's atoms differ by 0.05 e or more.", "A Bader charge is not an oxidation state: in a salt it's usually smaller, and in an alloy it also counts how the atoms share the space.", "Our own script averages the atoms' charges, and gives any maximum of the density on a bond between two like atoms of a non-metal or metalloid to those atoms.", "Electrons between the atoms, as in an electride, count as an atom's unless the density has a maximum there."], "values": {"mean_charges_e": {"Ti": 1.78, "S": -1.04}, "charges_of_unlike_sites_e": {"Ti1": 1.8, "Ti2": 1.8, "Ti3": 1.81, "Ti4": 1.81, "Ti5": 1.76, "Ti6": 1.73, "Ti7": 1.79, "Ti8": 1.76, "S1": -1.11, "S2": -0.96, "S3": -1.1, "S4": -0.98, "S5": -0.96, "S6": -0.97, "S7": -1.09, "S8": -0.98, "S9": -1.12, "S10": -1.1, "S11": -0.97, "S12": -1.12}, "mean_basin_volumes_Å3": {"Ti": 9.0, "S": 24.1}}, "structure": {"cell": {"a": 6.853, "b": 9.041, "c": 11.763, "alpha": 80.47, "beta": 89.82, "gamma": 79.03}, "sites": [["Ti", "1a", 0, 0, 0], ["Ti", "1d", 0.5, 0, 0], ["Ti", "2i", 0.0776, 0.666, 0.4999], ["Ti", "2i", 0.17, 0.3221, 0.9987], ["Ti", "2i", 0.2517, 0.0013, 0.5023], ["Ti", "2i", 0.3198, 0.7244, 0.7339], ["Ti", "2i", 0.3333, 0.6689, 0.0058], ["Ti", "2i", 0.4193, 0.3377, 0.4979], ["S", "2i", 0.0302, 0.8634, 0.6269], ["S", "2i", 0.0605, 0.7518, 0.1228], ["S", "2i", 0.109, 0.5835, 0.8789], ["S", "2i", 0.1316, 0.4733, 0.3777], ["S", "2i", 0.2001, 0.1965, 0.62], ["S", "2i", 0.2292, 0.0821, 0.1214], ["S", "2i", 0.2722, 0.9142, 0.8745], ["S", "2i", 0.2984, 0.8024, 0.3841], ["S", "2i", 0.3674, 0.5211, 0.6288], ["S", "2i", 0.3999, 0.4134, 0.1254], ["S", "2i", 0.437, 0.2486, 0.8768], ["S", "2i", 0.4617, 0.1372, 0.3732]], "relaxed_in": "r²SCAN", "starting_structure": "a calculated one from the Materials Project"}, "ground_state": {"method": "r²SCAN", "program": "our DFT code", "energy_above_hull_meV_per_atom": 0, "magnetic_order": "none"}, "run_times": {"this_property": ["Our DFT code, r²SCAN single point with Bader charges (38 atoms, 140 k-points): 68 s on 16 vCPUs (AMD EPYC)."]}}